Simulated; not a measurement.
{"formula": "C11H18N2Sn", "space_group": "P-1", "property": "electric field gradients and quadrupole couplings", "method": {"name": "r²SCAN+rVV10", "program": "dft", "known_error": "In our tests on 74 crystals, 83 quadrupole couplings of various elements lay typically 10% from the measured ones, and within 25% four times in five, though small ones can be far off."}, "notes": ["The gradients are for atoms at rest. Vzz is the tensor's principal value of largest size. A coupling is the size of eQVzz/h, for the isotope's tabulated quadrupole moment Q (Stone, IAEA, INDC(NDS)-0833, 2021). A site's number counts its element's sites in the structure's order.", "Spin–orbit coupling is left out, which can move the gradients at and beside Sn. In our tests it moved some heavy elements' by next to nothing, and Bi's in Bi₂Se₃ by over half.", "Our tests had no ²H, and no ¹⁴N in a molecule. Where water or a CH₃, NH₃ or NH₄ group turns, a measured coupling is an average, and can be far smaller.", "The remaining notes are on the crystal's structure and ground state.", "In a crystal of molecules, the gap in r²SCAN+rVV10 was typically 35 to 45% narrower than by G₀W₀ in our tests."], "caution": "Some of these results are doubtful; see the notes after them.", "values": {"sites": {"N1": {"Vzz_1e21_V_per_m2": 4.49, "asymmetry": 0.89, "Vzz_axis": "towards a neighbouring C", "isotope": "14N", "quadrupole_coupling_size_MHz": 2.22, "highest_NQR_line_MHz": 2.16}, "N2": {"Vzz_1e21_V_per_m2": -8.66, "asymmetry": 0.0, "Vzz_axis": "at 72° to its shortest bond (to C)", "isotope": "14N", "quadrupole_coupling_size_MHz": 4.28, "highest_NQR_line_MHz": 3.21}, "H1": {"Vzz_1e21_V_per_m2": 2.91, "asymmetry": 0.1, "isotope": "2H", "quadrupole_coupling_size_MHz": 0.201, "highest_NQR_line_MHz": 0.156}, "H2": {"Vzz_1e21_V_per_m2": 2.76, "asymmetry": 0.06, "isotope": "2H", "quadrupole_coupling_size_MHz": 0.19, "highest_NQR_line_MHz": 0.146}, "H3": {"Vzz_1e21_V_per_m2": 2.92, "asymmetry": 0.04, "isotope": "2H", "quadrupole_coupling_size_MHz": 0.202, "highest_NQR_line_MHz": 0.153}, "H4": {"Vzz_1e21_V_per_m2": 2.8, "asymmetry": 0.07, "isotope": "2H", "quadrupole_coupling_size_MHz": 0.193, "highest_NQR_line_MHz": 0.148}, "H5": {"Vzz_1e21_V_per_m2": 2.89, "asymmetry": 0.04, "isotope": "2H", "quadrupole_coupling_size_MHz": 0.199, "highest_NQR_line_MHz": 0.152}, "H6": {"Vzz_1e21_V_per_m2": 2.88, "asymmetry": 0.06, "isotope": "2H", "quadrupole_coupling_size_MHz": 0.199, "highest_NQR_line_MHz": 0.152}, "H7": {"Vzz_1e21_V_per_m2": 2.91, "asymmetry": 0.04, "isotope": "2H", "quadrupole_coupling_size_MHz": 0.201, "highest_NQR_line_MHz": 0.153}, "H8": {"Vzz_1e21_V_per_m2": 2.66, "asymmetry": 0.06, "isotope": "2H", "quadrupole_coupling_size_MHz": 0.184, "highest_NQR_line_MHz": 0.141}, "H9": {"Vzz_1e21_V_per_m2": 2.76, "asymmetry": 0.07, "isotope": "2H", "quadrupole_coupling_size_MHz": 0.191, "highest_NQR_line_MHz": 0.147}, "H10": {"Vzz_1e21_V_per_m2": 2.91, "asymmetry": 0.03, "isotope": "2H", "quadrupole_coupling_size_MHz": 0.201, "highest_NQR_line_MHz": 0.153}, "H11": {"Vzz_1e21_V_per_m2": 2.88, "asymmetry": 0.03, "isotope": "2H", "quadrupole_coupling_size_MHz": 0.199, "highest_NQR_line_MHz": 0.151}, "H12": {"Vzz_1e21_V_per_m2": 2.88, "asymmetry": 0.03, "isotope": "2H", "quadrupole_coupling_size_MHz": 0.199, "highest_NQR_line_MHz": 0.151}, "H13": {"Vzz_1e21_V_per_m2": 2.96, "asymmetry": 0.09, "isotope": "2H", "quadrupole_coupling_size_MHz": 0.205, "highest_NQR_line_MHz": 0.158}, "H14": {"Vzz_1e21_V_per_m2": 2.66, "asymmetry": 0.07, "isotope": "2H", "quadrupole_coupling_size_MHz": 0.184, "highest_NQR_line_MHz": 0.141}, "H15": {"Vzz_1e21_V_per_m2": 2.79, "asymmetry": 0.07, "isotope": "2H", "quadrupole_coupling_size_MHz": 0.193, "highest_NQR_line_MHz": 0.148}, "H16": {"Vzz_1e21_V_per_m2": 2.62, "asymmetry": 0.06, "isotope": "2H", "quadrupole_coupling_size_MHz": 0.181, "highest_NQR_line_MHz": 0.139}, "H17": {"Vzz_1e21_V_per_m2": 2.88, "asymmetry": 0.07, "isotope": "2H", "quadrupole_coupling_size_MHz": 0.199, "highest_NQR_line_MHz": 0.153}, "H18": {"Vzz_1e21_V_per_m2": 2.6, "asymmetry": 0.06, "isotope": "2H", "quadrupole_coupling_size_MHz": 0.18, "highest_NQR_line_MHz": 0.138}, "Sn": {"Vzz_1e21_V_per_m2": 20.8, "asymmetry": 0.71}, "C1": {"Vzz_1e21_V_per_m2": -0.23, "asymmetry": 0.94}, "C2": {"Vzz_1e21_V_per_m2": 1.48, "asymmetry": 0.7}, "C3": {"Vzz_1e21_V_per_m2": 2.73, "asymmetry": 0.2}, "C4": {"Vzz_1e21_V_per_m2": 2.76, "asymmetry": 0.66}, "C5": {"Vzz_1e21_V_per_m2": 3.0, "asymmetry": 0.22}, "C6": {"Vzz_1e21_V_per_m2": 0.135, "asymmetry": 0.68}, "C7": {"Vzz_1e21_V_per_m2": -1.21, "asymmetry": 0.97}, "C8": {"Vzz_1e21_V_per_m2": 1.77, "asymmetry": 0.32}, "C9": {"Vzz_1e21_V_per_m2": 2.6, "asymmetry": 0.1}, "C10": {"Vzz_1e21_V_per_m2": 2.56, "asymmetry": 0.16}, "C11": {"Vzz_1e21_V_per_m2": 2.72, "asymmetry": 0.4}}}, "structure": {"cell": {"a": 7.431, "b": 8.918, "c": 8.959, "alpha": 105.14, "beta": 90.98, "gamma": 100.27}, "sites": [["N", "2i", 0.0928, 0.3871, 0.435], ["N", "2i", 0.2513, 0.29, 0.7057], ["H", "2i", 0.0341, 0.2441, 0.1349], ["H", "2i", 0.0463, 0.1373, 0.7816], ["H", "2i", 0.0796, 0.623, 0.0947], ["H", "2i", 0.0479, 0.1039, 0.5782], ["H", "2i", 0.1986, 0.735, 0.2729], ["H", "2i", 0.1779, 0.0329, -0.0146], ["H", "2i", 0.2388, 0.5417, 0.1859], ["H", "2i", 0.2165, 0.0424, 0.6801], ["H", "2i", 0.2469, 0.3589, 0.9485], ["H", "2i", 0.2674, 0.7835, 0.7721], ["H", "2i", 0.2843, 0.6853, 0.9189], ["H", "2i", 0.4246, 0.6547, 0.7591], ["H", "2i", 0.407, 0.9259, 0.1125], ["H", "2i", 0.4251, 0.2559, 0.8793], ["H", "2i", 0.4396, 0.4548, 0.8719], ["H", "2i", 0.4571, 0.4089, 0.6012], ["H", "2i", 0.4931, 0.0448, 0.3937], ["H", "2i", 0.4943, 0.2231, 0.6156], ["Sn", "2i", 0.0731, 0.4874, 0.6677], ["C", "2i", 0.1354, 0.6161, 0.2056], ["C", "2i", 0.1354, 0.2016, 0.1937], ["C", "2i", 0.1341, 0.1343, 0.6852], ["C", "2i", 0.1773, 0.2704, 0.3554], ["C", "2i", 0.216, 0.0808, 0.1085], ["C", "2i", 0.2891, 0.6737, 0.7948], ["C", "2i", 0.3135, 0.2099, 0.4242], ["C", "2i", 0.3428, 0.0194, 0.1793], ["C", "2i", 0.3461, 0.3429, 0.8602], ["C", "2i", 0.389, 0.2856, 0.5877], ["C", "2i", 0.3889, 0.0859, 0.3366]], "relaxed_in": "r²SCAN+rVV10", "starting_structure": "a measured one from the Crystallography Open Database"}, "ground_state": {"method": "r²SCAN+rVV10", "program": "dft", "energy_above_hull_meV_per_atom": 145, "magnetic_order": "none"}, "notes_on_the_results": {"notes": ["By Löwdin's projections, N1's p orbital along the axis of Vzz holds 1.24 electrons, and the two across it 1.52 each on average; N2's p orbital along the axis of Vzz holds 1.58 electrons, and the two across it 1.15 each on average. These counts move charge from anions to cations, so they compare only between sites with like neighbours, and to about 0.03 electron. In our tests such counts followed large changes of a gradient, but not always those of about 10%.", "Where the asymmetry is near 1, Vzz's sign and axis say little."]}, "run_times": {"this_property": ["r²SCAN+rVV10 single point with electric field gradients (64 atoms, 75 k-points): 21 s on 16 vCPUs (AMD EPYC).", "r²SCAN+rVV10 single point (64 atoms, 75 k-points): 43 s on 16 vCPUs (Intel Xeon).", "Together these used 17 vCPU-minutes."]}}